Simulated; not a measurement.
{"material": "amorphous Zn₁₉Te₈₁ oxide", "nominal_atomic_percent": {"O": 64.41, "Te": 28.83, "Zn": 6.76}, "how_its_cells_were_made": "The learned potential PET-MAD-S 1.6 cooled 6 melts of about 101 atoms (starting temperature 2500 to 3000 K) at 55 to 67 K/ps, with its pressure corrected to DFT's, to 45% of their starting temperature, and then to 300 K in a few ps. VASP, in r²SCAN+rVV10 without spin, then relaxed each glass's atoms and volume at 0 K. Springs kept the hot anions from pairing. So fast a quench leaves more disorder than a real glass has, and the composition may really crystallise or unmix.", "cell": "Number 2 of 6. One cell's values scatter about the glass's.", "atoms_in_the_cell": {"O": 65, "Te": 29, "Zn": 7}, "structure": {"method": "A learned potential's quench, last relaxed in r²SCAN+rVV10 by our DFT code.", "cubic_cell_side_angstrom": 11.578, "positions_angstrom": {"O": [[9.37, 4.29, 9.22], [3.83, 8.22, 5.68], [8.42, 6.5, 7.72], [5.65, 10.74, 1.11], [7.66, 9.38, 2.73], [2.88, 8.27, 8.94], [6.92, 11.06, 9.47], [1.42, 4.59, 0.62], [10.9, 10.18, 1.62], [11.16, 11.2, 10.68], [3.6, 8.3, 0.1], [6.99, 5.72, 9.72], [1.87, 11.43, 1.07], [4.42, 6.38, 10.14], [3.11, 4.45, 2.73], [6.56, 5.2, 4.72], [2.43, 4.34, 6.02], [7.22, 1.2, 1.44], [2.06, 5.62, 8.82], [3.71, 3.65, 11.47], [1.19, 1.8, 10.75], [9.07, 5.63, 3.5], [10.88, 2.02, 8.9], [10.4, 2.09, 6.11], [4.8, 10.23, 4.04], [4.6, 0.85, 5.62], [9.59, 8.51, 4.46], [4.39, 7.1, 2.66], [2.37, 10.76, 9.95], [4.5, 10.58, 8.27], [8.99, 1.06, 11.11], [4.54, 1.97, 1.96], [5.05, 5.99, 6.96], [5.79, 5.49, 0.63], [2.27, 0.59, 7.93], [6.47, 8.59, 8.22], [6.46, 2.99, 6.96], [0.27, 3.56, 3.39], [5.38, 1.85, 9.09], [9.64, 1.94, 2.2], [0.29, 9.98, 8.12], [10.66, 6.12, 5.52], [8.33, 1.75, 8.46], [2.39, 1.97, 4.94], [11.32, 7.46, 2.19], [6.4, 2.99, 11.5], [1.74, 6.52, 3.99], [0.01, 4.3, 7.68], [7.47, 10.23, 5.32], [2.22, 10.85, 5.08], [8.63, 4.2, 5.91], [6.2, 7.78, 4.99], [0.96, 8.69, 11.47], [10.65, 3.49, 0.07], [11.19, 6.35, 11.32], [0.59, 8.5, 5.69], [11.49, 7.2, 8.14], [2.12, 2.91, 8.77], [6.83, 8.33, 0.34], [11.27, 0.99, 4.0], [2.26, 8.83, 2.73], [4.72, 3.49, 4.96], [8.79, 5.58, 0.78], [7.5, 3.76, 2.4], [10.29, 10.82, 5.9]], "Te": [[3.52, 2.74, 6.28], [0.01, 0.61, 5.88], [5.63, 9.66, 9.48], [8.38, 2.68, 0.81], [3.52, 0.3, 4.17], [5.57, 9.51, 5.62], [5.35, 4.59, 10.61], [2.45, 10.12, 8.14], [2.64, 7.05, 10.35], [2.54, 6.99, 2.3], [2.64, 3.23, 1.4], [8.78, 6.08, 5.4], [10.87, 8.31, 0.59], [8.91, 10.18, 4.08], [0.04, 0.22, 0.88], [0.48, 3.45, 9.65], [6.57, 1.13, 7.93], [5.49, 1.28, 0.53], [8.87, 6.03, 9.5], [10.9, 8.75, 7.07], [4.73, 6.45, 5.2], [2.74, 1.23, 9.69], [6.68, 3.34, 5.1], [7.37, 10.01, 0.95], [10.27, 2.7, 3.89], [1.08, 5.81, 7.24], [11.1, 5.0, 1.08], [9.77, 0.52, 9.52], [7.57, 5.64, 2.19]], "Zn": [[2.29, 8.95, 4.71], [11.34, 7.41, 4.13], [2.45, 9.67, 0.79], [6.37, 6.68, 8.07], [1.8, 4.47, 4.21], [5.2, 7.4, 0.82], [9.52, 3.3, 7.52]]}}, "density": {"method": "The volume that VASP's r²SCAN+rVV10 gave after the learned potential's quench.", "known_error": "It was 4% from the measured density (root mean square) in 45 oxide glasses and dense films.", "g_per_cm3": 5.56}, "thermal_conductivity": {"method": "Calculated by the harmonic theory of Allen and Feldman, in r²SCAN+rVV10 without spin, by our plane-wave PAW DFT code. That relaxed the cell's atoms again at its volume, to 0.003 eV/Å, and found its force constants by perturbation theory, at 500 eV and Γ. They were interpolated to 4×4×4 wavevectors, with the long-ranged forces of the Born charges. A mode's diffusivity sums its couplings to the others by the heat flux, and we gave that sum's delta function a Gaussian's standard deviation of 0.87 meV, which is four spacings of the lower half of the modes. The modes have Bose–Einstein statistics, and the structure is frozen at every temperature. Anharmonicity, the long free paths of sound waves, any electrons' heat and a film's interfaces are left out.", "known_error": "It usually reads low, and it failed its check on films. For about 55 bulk oxide glasses at room temperature, it gave a median 0.8 of the measured value, and 0.65 to 1.1 for eight in ten. About a quarter of those were measured as diffusivities, which we multiplied by our own heat capacities. For 19 oxide and nitride films the median was 0.8 too, but that range was 0.5 to 1.6, and it predicted the changes between one laboratory's films no better than assuming none. In–Zn and In–Ga–Zn oxides read 0.45 to 0.75, and no oxide of Hf or Zr could be checked. Other temperatures are nearly unchecked, and the cold values can be much lower still, as Si₃N₄'s was at 100 K.", "at_300_k_w_per_m_k": 0.522, "along_x_y_and_z_at_300_k_w_per_m_k": [0.553, 0.551, 0.462], "by_temperature_w_per_m_k": {"100 K": 0.305, "150 K": 0.389, "200 K": 0.449, "250 K": 0.491, "300 K": 0.522, "400 K": 0.561, "500 K": 0.583, "600 K": 0.596}, "notes_on_the_results": {"cautions": ["It had an imaginary mode of 4.9 cm⁻¹ at Γ, and was pushed along that and relaxed again."]}}, "dielectric_response": {"method": "Perturbation theory in r²SCAN+rVV10 by our DFT code, on a shifted 2×2×2 mesh, with the ions' part from the harmonic modes at Γ. One soft mode can dominate that part in a cell.", "known_error": "These weren't themselves checked against measurements. In 356 oxide cells both constants were a median 2% above those of a method in VASP, whose static constant erred by about 25% against measured oxides. That one was 1.6 to 1.8 times too high for five of nine films with much La or Zr, and only 0.4 to 0.6 of the four highest measured constants, those of Nb₂O₅, SrTa₂O₆, LaLuO₃ and a bismuth borate.", "electronic_dielectric_constant": 4.47, "static_dielectric_constant": 28.7, "mean_born_charges_e": {"O": -2.15, "Te": 4.24, "Zn": 2.37}}, "run_times": ["r²SCAN+rVV10 relaxation, perturbation theory with a field and Allen–Feldman sums in our DFT code (101 atoms): 1,633 s on 16 vCPUs (AMD EPYC)."]}